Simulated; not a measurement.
{"formula": "HfZrCu2Ge4", "space_group": "P4mm", "property": "relaxed structure and formation energy", "method": {"name": "r²SCAN", "program": "dft", "known_error": "On alloys and other crystals with few anions or none in our tests, it missed measured formation enthalpies by 0.05 eV per atom and volumes by 1.5% on average. Its competing phases and elements may have used any of our builds. Put on one zero, their energies agreed within 0.13 meV per atom in nine of ten, but about one magnetic run in fifty ended in another state."}, "notes": ["A learned potential took the relaxation's first steps, and DFT finished it. No distortion of lower symmetry was looked for, except any that an order of spins or orbitals brings, so the crystal may be unstable against one.", "The values with spin–orbit coupling rest on a further run, with no atom moved. All the others leave it out.", "The hull is built from a list of measured and predicted phases of these elements, in the same method. Most of those were relaxed by a learned potential and then loosely by DFT, which in a few left the potential's cell as it was.", "In our tests the cohesive energies of 22 transition metals missed by 0.4 eV per atom on average, and a compound carries its elements' errors in proportion.", "The states at the Fermi level are averaged over about 0.1 eV.", "A label such as Ge1 counts that element's sites, in the structure's order.", "The formation energy is relative to hcp Hf, ω-Zr (lower in r²SCAN than its usual form), fcc Cu and diamond Ge.", "Our list of phases has no other structure of this formula, so none was compared."], "structure": {"cell": {"a": 3.777, "c": 9.149}, "sites": [["Hf", "1a", 0, 0, 0], ["Zr", "1b", 0.5, 0.5, 0.4749], ["Cu", "2c", 0.5, 0, 0.7405], ["Ge", "1a", 0, 0, 0.5678], ["Ge", "1b", 0.5, 0.5, 0.9128], ["Ge", "2c", 0.5, 0, 0.2361]], "relaxed_in": "r²SCAN", "before_relaxation": {"source": "a calculated one from the Open Quantum Materials Database", "space_group": "P4mm", "cell": {"a": 3.8, "c": 9.116}, "sites": [["Hf", "1a", 0, 0, 0], ["Zr", "1b", 0.5, 0.5, 0.4762], ["Cu", "2c", 0.5, 0, 0.7403], ["Ge", "1a", 0, 0, 0.5627], ["Ge", "1b", 0.5, 0.5, 0.9173], ["Ge", "2c", 0.5, 0, 0.2368]]}}, "values": {"formation_energy_eV_per_atom": -0.462, "energy_above_hull_meV_per_atom": 0, "cohesive_energy_eV_per_atom": 4.88, "band_gap_eV": 0.0, "states_at_fermi_level_per_eV_per_atom": 0.39, "unenhanced_sommerfeld_coefficient_mJ_per_K2_per_mol_of_atoms": 0.93, "density_g_per_cm3": 8.74, "volume_Å3_per_atom": 16.32, "magnetic_order": "none", "formation_energy_with_spin_orbit_eV_per_atom": -0.461, "band_gap_with_spin_orbit_eV": 0.0, "states_at_fermi_level_with_spin_orbit_per_eV_per_atom": 0.39, "dimensions_of_bonding": 3, "is_polar": true, "nearest_neighbours_Å": {"Cu–Ge": 2.46, "Ge–Ge": 2.67, "Hf–Ge": 2.79, "Zr–Ge": 2.8}, "neighbours": {"Hf": "8 Ge (4 at 2.79 and 4 at 2.87 Å) and 4 Cu at 3.03 Å [distorted cuboctahedron]", "Zr": "8 Ge (4 at 2.80 and 4 at 2.89 Å) and 4 Cu at 3.08 Å [distorted cuboctahedron]", "Cu": "4 Ge at 2.46 Å, 4 Cu at 2.67 Å, 2 Hf at 3.03 Å and 2 Zr at 3.08 Å [cuboctahedron]", "Ge1": "4 Cu at 2.46 Å and 4 Zr at 2.80 Å", "Ge2": "4 Cu at 2.46 Å and 4 Hf at 2.79 Å", "Ge3": "4 Ge at 2.67 Å, 2 Hf at 2.87 Å and 2 Zr at 2.89 Å"}, "shortest_distances_of_other_pairs_Å": {"Hf–Hf": 3.78, "Zr–Zr": 3.78}, "lowest_mixture_of_other_formulas": [{"formula": "HfCuGe2", "space_group": "P4/nmm", "share_of_atoms": 0.5, "formation_energy_eV_per_atom": -0.414, "structure_is_from": "the Materials Project"}, {"formula": "ZrCuGe2", "space_group": "P4/nmm", "share_of_atoms": 0.5, "formation_energy_eV_per_atom": -0.508, "structure_is_from": "the Materials Project"}], "energy_above_that_mixture_meV_per_atom": -1}, "notes_on_the_results": {"notes": ["The relaxed crystal is itself among the listed phases, one from OQMD.", "No lower state came from starting with parallel or opposed spins."]}, "run_times": {"relaxation_and_ground_state": ["The learned potential PET-MAD, first guess at the structure, which DFT may not use (8 atoms): 14 s on 4 vCPUs (AMD EPYC).", "r²SCAN single point, 8 runs: from 10 s (8 atoms, 256 k-points, light settings) to 35 s (16 atoms, 128 k-points, spin-polarised, light settings) on 4 vCPUs (AMD EPYC), summing to 2.7 min.", "r²SCAN single point (16 atoms, 128 k-points, spin-polarised, light settings): 16 s on 16 vCPUs (AMD EPYC).", "r²SCAN relaxation (8 atoms, 294 k-points, 5 steps): 24 s on 4 vCPUs (AMD EPYC).", "r²SCAN single point with band energies (8 atoms, 384 k-points, bands at 160 k-points): 29 s on 4 vCPUs (AMD EPYC).", "r²SCAN single point with density of states (8 atoms, 128 k-points, 1,024-point k-mesh for the density of states): 23 s on 4 vCPUs (AMD EPYC).", "r²SCAN+SOC single point with density of states (8 atoms, 128 k-points, 1,024-point k-mesh for the density of states): 25 s on 16 vCPUs (AMD EPYC).", "Together these used 28 vCPU-minutes."]}}